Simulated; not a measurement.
{"step": "Si–H + H₂O → Si–OH + H₂", "site": "a dangling bond on Si, backed by one Ge, one O and one Si", "place": "0.6 Å into the Si₀.₇₅Ge₀.₂₅ from interface 1, the upper (001) face of Si₀.₇₅Ge₀.₂₅ under SiO₂", "stack": "HfO₂/SiO₂ on Si₀.₇₅Ge₀.₂₅(001)", "series": ["a molecule that takes the H off one passivated site (at H102, a dangling bond on Si, backed by one Ge, one O and one Si) in a stack of HfO₂/SiO₂ on Si₀.₇₅Ge₀.₂₅(001), by the molecule", "water at one passivated site (at H102, a dangling bond on Si, backed by one Ge, one O and one Si) in a stack of HfO₂/SiO₂ on Si₀.₇₅Ge₀.₂₅(001), by the passivant", "the step X–H + H₂O → X–OH + H₂ (X is the site's own atom), at the dangling bonds in a stack of HfO₂/SiO₂ on Si₀.₇₅Ge₀.₂₅(001)", "X–H + H₂O → X–OH + H₂ (X is the site's own atom), at the dangling bond that H102 leaves in a stack of HfO₂/SiO₂ on Si(001), and in stacks of the same bonding, by the channel's share of Ge"], "model": "The clean cell has 289 atoms and is 10.9 × 10.9 Å in the plane. It repeats 16 Å of Si₀.₇₅Ge₀.₂₅, 6 Å of amorphous SiO₂, 10 Å of amorphous HfO₂ and 6 Å of amorphous SiO₂, with no vacuum. The cell is a periodic stack of 16 Å of Si₀.₇₅Ge₀.₂₅(001), at Si's r²SCAN lattice in the plane, and 10 Å of amorphous HfO₂, of about 9.5 g/cm³, with 6 Å of amorphous SiO₂ between them on each side. The alloy is ordered, and its outermost plane on each face is all Si. The channel's two faces have 24 Si–O and 4 Si–H bonds, and 2 Si–Si between their own atoms. The film has just enough oxygen to close every shell. The learned potentials NEP89 and PET-MAD melted the film and cooled it over about 160 ps, with restraints that kept the faces' chosen bonds, the layers and a small dipole, and kept it from crystallising. It was chosen from several such quenches for a clean gap and a weak field in the channel, in r²SCAN, as HfO₂/SiO₂ on Si(001), whose elements were then changed. r²SCAN made and undid 12 defects in it, to let it settle, and relaxed its atoms and its period. A real interface has many local structures, and this is only one model.", "method": "Plane-wave PAW DFT in our DFT code, with waves that fade out about a cutoff of 510 eV and end at 561, the one k-point (¼, ¼, ¼) and 0.01 eV of Gaussian smearing. A model of springs sketched routes for this step, with its possible partners and the sides from which they meet. A learned potential followed those, and proposed 4 routes. The meta-GGA r²SCAN took a single point at each one's top, and relaxed the ends of each, with all atoms free in a fixed lattice. It ran a climbing-image nudged elastic band of five inner images on 2 of them, and the one with about the lowest top is given, with a preference for the named bonds and for low ends. The screened hybrid HSE06 then relaxed that route's ends and band again. The values in the double range-separated hybrid HISS are single points on HSE06's structures. The values in r²SCAN+rVV10 and the GGA RPBE are single points on r²SCAN's structures. The periodic images of each stage's fitted dipole are removed by this study's own model of layered dielectrics. Every functional's start, top and end were solved with a search for lower electronic states. This is one step at one site of one model, and another mechanism can be lower. The energies have no vibrations, tunnelling or temperature.", "known_errors": "Against 10 measured activation energies of H₂'s reaction with dangling bonds and of the H's loss, with zero-point terms, HSE06 was 0.35 eV off on average (16% of their size). That missed our marks, but beat predicting no change between like cases. The others' mean misses were: HISS 0.36 eV (17%), r²SCAN 0.39 eV (18%). At the Si and Ge of a channel, its barriers counted from H₂ in the gas were on average 0.33 eV too low (21%), and its energies to free an H atom 0.48 eV too high (18%). Some of the measured barriers count from H₂ dissolved in the oxide, which could move that first error by 0.1 eV (6%) either way. Those are all in Si, SiGe, SiC or SiO₂, and no other material's, passivant's or step's energy was checked. In 162 cases drawn at random, a wider search from another seed found a top over 0.1 eV lower in r²SCAN for 11, by up to 1.05 eV (65% of its barrier). In 124 cases, VASP's r²SCAN barrier on the same structures differed by 0.01 eV on average (0.9%).", "notes": ["In HSE06 the molecule starts bonded to Hf140, 1.46 eV under the separated parts, so the barrier from the start includes freeing it from there.", "In r²SCAN another route's end, with the products placed otherwise, lies 0.75 eV under this one's, so the barrier from there is that much higher."], "conventions": "The reaction energy is the end's less the start's. Each is this route's own local minimum, with the reactants or the products side by side, and their lowest form can lie well under it. Atoms keep their numbers in the clean stack, but for added ones and the site's own H, which follow those, and z runs across the layers. Each near atom is given in one periodic image, so a bond may cross the cell's edge. An IAO charge is an atom's charge in our DFT code's intrinsic atomic orbitals.", "bonds_in_HSE06": {"broken": ["Si91–H290", "Hf140–O291", "O291–H293"], "formed": ["Si91–O291", "H290–H293"]}, "barrier_eV": {"HSE06": 3.39, "HISS": 3.59, "r²SCAN": 3.35, "r²SCAN+rVV10": 3.32, "RPBE": 3.23}, "reverse_barrier_eV": {"HSE06": 1.54, "HISS": 1.67, "r²SCAN": 1.53, "r²SCAN+rVV10": 1.5, "RPBE": 1.37}, "reaction_energy_eV": {"HSE06": 1.85, "HISS": 1.92, "r²SCAN": 1.83, "r²SCAN+rVV10": 1.83, "RPBE": 1.87}, "eV over the neutral passivated site alone and H₂O in the gas": {"start": {"HSE06": -1.46, "HISS": -1.59, "r²SCAN": -1.64, "r²SCAN+rVV10": -1.84, "RPBE": -0.98}, "top": {"HSE06": 1.93, "HISS": 2.0, "r²SCAN": 1.71, "r²SCAN+rVV10": 1.48, "RPBE": 2.25}, "end": {"HSE06": 0.39, "HISS": 0.33, "r²SCAN": 0.18, "r²SCAN+rVV10": -0.02, "RPBE": 0.89}}, "agreement_of_the_functionals": {"spread_of_the_barrier": "0.36 eV, or 11% of HSE06's barrier", "all_give_the_reaction_energy_one_sign": true}, "paths": {"HSE06": {"distance_along_it_angstrom": [0.0, 2.77, 5.21, 8.38, 10.92, 13.65, 16.45], "uncorrected_energy_eV": [0.0, 0.16, 0.47, 1.42, 1.8, 3.39, 1.84], "lengths_angstrom": {"Si91–H290": [1.48, 1.48, 1.48, 1.48, 1.47, 1.55, 2.65], "Si91–O291": [7.32, 7.19, 6.67, 4.85, 3.66, 2.07, 1.64], "Hf140–O291": [2.17, 2.23, 2.44, 4.52, 5.91, 7.31, 7.82], "H290–H293": [6.04, 5.98, 4.61, 3.03, 2.69, 1.89, 0.75], "O291–H293": [0.96, 0.96, 0.97, 0.96, 0.96, 0.97, 1.91]}}, "r²SCAN": {"distance_along_it_angstrom": [0.0, 2.15, 5.21, 6.01, 8.06, 11.28, 13.82], "uncorrected_energy_eV": [0.0, 0.25, 1.28, 1.27, 1.56, 3.35, 1.82], "lengths_angstrom": {"Si91–H290": [1.48, 1.48, 1.48, 1.48, 1.48, 1.54, 2.67], "Si91–O291": [7.31, 6.93, 5.4, 5.42, 4.15, 2.22, 1.64], "Hf140–O291": [2.17, 2.26, 3.98, 3.91, 5.27, 7.11, 7.81], "H290–H293": [6.04, 4.98, 3.19, 3.31, 2.68, 1.89, 0.75], "O291–H293": [0.96, 0.97, 0.96, 0.97, 0.96, 0.97, 1.9]}}}, "hydrogen's_vibrations_in_r²SCAN": {"moving_atoms_with_all_others_held": ["H290", "H293"], "harmonic_modes_per_cm": {"start": [455, 681, 796, 1059, 2198, 3682], "top": [464, 651, 1164, 1219, 1748, 3511], "end": [335, 355, 549, 600, 812, 4258]}, "note": "The top's unstable mode needs atoms that are held here, so it isn't among these, and the top's zero-point term keeps a mode too many.", "zero_point_energy_to_add_eV": {"barrier": {"H": -0.007, "D": -0.005}, "reverse_barrier": {"H": 0.115, "D": 0.081}, "reaction_energy": {"H": -0.122, "D": -0.086}}}, "rates": {"about": "Estimates as (kT/h) exp(−barrier/kT), with any zero-point term above, and with no entropy or tunnelling. They are for atoms that already lie as at that end, so the supply of a reactant isn't in them. A barrier under 0.15 eV has none, nor has a path with no top between its ends, or an end that is held or that lies over a dip. The isotope ratio is from the harmonic partition functions of the modes above. An error of 0.1 eV is a factor of 18 at 125 °C, and of 6 at 400 °C.", "forward at 125 °C": {"log10_per_second": {"HSE06": -29.9, "HISS": -32.4, "r²SCAN": -29.4, "r²SCAN+rVV10": -29.0, "RPBE": -27.9}, "spread_in_decades": 4.5, "rate_over_that_with_D_for_every_moving_H": 1.1}, "forward at 400 °C": {"log10_per_second": {"HSE06": -12.2, "HISS": -13.7, "r²SCAN": -11.9, "r²SCAN+rVV10": -11.7, "RPBE": -11.0}, "spread_in_decades": 2.7, "rate_over_that_with_D_for_every_moving_H": 1.1}, "reverse at 125 °C": {"log10_per_second": {"HSE06": -8.0, "HISS": -9.7, "r²SCAN": -7.9, "r²SCAN+rVV10": -7.5, "RPBE": -5.9}, "spread_in_decades": 3.8, "rate_over_that_with_D_for_every_moving_H": 0.5}, "reverse at 400 °C": {"log10_per_second": {"HSE06": 0.8, "HISS": -0.2, "r²SCAN": 0.8, "r²SCAN+rVV10": 1.1, "RPBE": 2.0}, "spread_in_decades": 2.2, "rate_over_that_with_D_for_every_moving_H": 0.8}}, "electrons_in_HSE06": {"gap of Si₀.₇₅Ge₀.₂₅, eV": 0.91, "start": {"iao_charges": {"H290": -0.1, "O291": -0.69, "H292": 0.4, "H293": 0.44, "Si91": 0.69}}, "top": {"iao_charges": {"H290": -0.21, "O291": -0.69, "H292": 0.38, "H293": 0.41, "Si91": 0.8}}, "end": {"iao_charges": {"H290": -0.05, "O291": -0.83, "H292": 0.39, "H293": 0.06, "Si91": 1.06}}}, "ends_in_HSE06": {"start": [{"atom": "H290", "bonds_angstrom": {"Si91": 1.476}}, {"atom": "O291", "bonds_angstrom": {"H293": 0.962, "H292": 0.994, "Hf140": 2.175}, "bond_angles_degrees": [110.1, 113.2, 113.4]}, {"atom": "H292", "bonds_angstrom": {"O291": 0.994}}, {"atom": "H293", "bonds_angstrom": {"O291": 0.962}}, {"atom": "Si91", "bonds_angstrom": {"H290": 1.476, "O97": 1.658, "Si88": 2.32, "Ge81": 2.338}, "bond_angles_degrees": [107.0, 107.4, 107.8, 110.2, 111.4, 113.0]}], "end": [{"atom": "H290", "bonds_angstrom": {"H293": 0.75}}, {"atom": "O291", "bonds_angstrom": {"H292": 0.962, "Si91": 1.638}, "bond_angles_degrees": [116.7]}, {"atom": "H292", "bonds_angstrom": {"O291": 0.962}}, {"atom": "H293", "bonds_angstrom": {"H290": 0.75}}, {"atom": "Si91", "bonds_angstrom": {"O291": 1.638, "O97": 1.652, "Si88": 2.32, "Ge81": 2.346}, "bond_angles_degrees": [105.5, 107.6, 108.6, 109.0, 111.5, 114.6]}]}, "near_atoms_in_HSE06_angstrom": {"start": {"H293": [3.89, 2.05, 1.91], "O291": [3.56, 1.53, 2.65], "H292": [3.76, 0.57, 2.51], "H290": [-0.94, -0.71, -0.46], "O103": [0.76, 2.15, 0.03], "Si91": [-1.7, -1.31, -1.57], "O205": [-1.38, 1.75, 1.57], "O129": [-2.55, -0.59, 1.38], "Si92": [1.53, 2.25, -1.45], "O272": [-0.64, -2.52, 1.45], "Si175": [-2.81, 0.99, 1.57], "O97": [-2.8, -2.42, -1.02], "O101": [1.33, -3.22, -0.22], "O106": [3.4, -1.09, 0.09], "Si217": [-2.09, -2.01, 2.03], "Si84": [2.51, 0.39, -2.61], "Si119": [0.87, -3.15, 1.33], "Ge81": [-0.16, -2.45, -2.92], "O236": [2.12, -2.33, 1.99], "O107": [-3.71, 1.55, 0.33], "Si88": [-2.87, 0.33, -2.72], "Si83": [-0.08, 3.07, -2.93], "Si160": [3.59, -1.91, 1.46], "Si76": [1.26, -0.98, -4.1], "Si75": [-1.52, 1.66, -4.12], "O169": [4.21, -0.98, 2.66], "Si94": [-3.9, -3.56, -1.48], "Si67": [-0.16, 0.29, -5.47], "H104": [3.57, 4.31, 0.0], "O173": [2.44, 1.72, 5.41], "Si282": [4.64, -1.37, 4.21], "Hf140": [4.21, 2.28, 4.58], "O139": [4.61, 0.1, 4.89], "O201": [4.95, 3.66, 3.37]}, "top, those over 0.1 Å from the start": {"H293": [0.0, 0.0, 0.0], "O291": [-0.16, -0.93, -0.19], "H292": [-0.27, -1.43, 0.64], "H290": [-1.04, 0.43, -1.52], "Si91": [-1.58, -1.01, -1.69], "O129": [-2.45, -0.67, 1.43], "O272": [-0.57, -2.64, 1.62], "O97": [-2.58, -2.21, -0.96], "O101": [1.36, -3.33, -0.14], "O106": [3.41, -1.19, 0.08], "Si217": [-2.06, -2.08, 2.14], "Si119": [0.96, -3.28, 1.41], "O236": [2.17, -2.4, 2.04], "O107": [-3.66, 1.43, 0.29], "Si88": [-3.05, 0.29, -2.88], "Si94": [-3.72, -3.33, -1.44], "O173": [2.44, 1.68, 5.27], "Hf140": [4.28, 2.26, 4.66], "O201": [4.95, 3.53, 3.33]}, "end, those over 0.1 Å from the start": {"H293": [-0.07, 0.33, -1.87], "O291": [-0.95, -0.56, -0.43], "H292": [-0.56, -1.12, 0.25], "H290": [-0.13, 0.55, -2.59], "O129": [-2.64, -0.63, 1.54], "O173": [2.42, 1.69, 5.27], "Hf140": [4.26, 2.26, 4.68], "O201": [4.92, 3.54, 3.36]}}, "other_routes_in_r²SCAN": ["Its top lies 0.18 eV over the given one's."], "run_times": ["r²SCAN relaxation in our DFT code (289 atoms): 197 s on 16 vCPUs (AMD EPYC).", "r²SCAN single point with a search for lower states in our DFT code, 4 runs (289 to 292 atoms): 242 to 459 s each on 32 vCPUs (AMD EPYC, Intel Xeon).", "sketches of the reaction's routes from a model of springs: 4 s on 2 vCPUs (AMD EPYC).", "searches for saddles and their ends with a learned potential, and not DFT (292 atoms): 122 s on one shared H100.", "r²SCAN single point in our DFT code, 4 runs (292 atoms): 123 to 248 s each on 16 vCPUs (AMD EPYC 9755, Intel Xeon, Intel Xeon 6975P-C).", "r²SCAN relaxation of a reaction's end in our DFT code, 8 runs (292 atoms): 277 to 962 s each on 16 vCPUs (AMD EPYC, AMD EPYC 9755, Intel Xeon, Intel Xeon 6975P-C).", "r²SCAN elastic band in our DFT code, 2 runs (292 atoms): 2,369 to 4,031 s each on 32 vCPUs (Intel Xeon).", "HSE06 relaxation in our DFT code (289 atoms): 642 s on 32 vCPUs (AMD EPYC).", "HSE06 single point with a search for lower states in our DFT code (289 atoms): 87 s on one H200.", "HSE06 relaxation of a reaction's end in our DFT code (292 atoms): 882 s on 32 vCPUs (Intel Xeon).", "HSE06 relaxation of a reaction's end in our DFT code (292 atoms): 29 s on one H100.", "HSE06 elastic band in our DFT code (292 atoms): 394 s on one H100.", "HSE06 single point with a search for lower states in our DFT code, 3 runs (292 atoms): 80 to 84 s each on one H100.", "HISS single point with a search for lower states in our DFT code, 4 runs (289 to 292 atoms): 98 to 113 s each on one H100.", "RPBE single point with a search for lower states in our DFT code, 4 runs (289 to 292 atoms): 91 to 160 s each on 32 vCPUs (AMD EPYC, Intel Xeon).", "r²SCAN+rVV10 single point with a search for lower states in our DFT code, 4 runs (289 to 292 atoms): 119 to 294 s each on 32 vCPUs (AMD EPYC, Intel Xeon).", "r²SCAN displacements of hydrogen in our DFT code, 3 runs (292 atoms): 594 to 1,501 s each on 16 vCPUs (AMD EPYC 9R45, Intel Xeon 6975P-C)."]}